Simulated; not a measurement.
{"formula": "Cr3Al", "space_group": "Immm", "property": "Bader charges", "method": {"name": "r²SCAN, with Bader's analysis of the density", "program": "our DFT code", "known_error": "In our tests on over 100 crystals, our DFT code's and VASP's mean charges of an element differed by 0.01 e in the median, and by about 0.3 e at most, in perchlorates, where our DFT code's match a calculation with all the electrons."}, "notes": ["Sites are numbered by element in the order of the structure's list, and are given only where an element's atoms differ by 0.05 e or more.", "A Bader charge is not an oxidation state: in a salt it's usually smaller, and in an alloy it also counts how the atoms share the space.", "Our own script averages the atoms' charges, and gives any maximum of the density on a bond between two like atoms of a non-metal or metalloid to those atoms.", "The remaining notes are on the crystal's structure and ground state.", "In an intermetallic compound, boride, carbide or silicide of a transition metal, the gap in r²SCAN can be too wide as well as too narrow.", "r²SCAN can choose the wrong magnetic order, or give one to a crystal that really has none."], "values": {"mean_charges_e": {"Cr": -0.16, "Al": 0.49}, "charges_of_unlike_sites_e": {"Cr1": -0.28, "Cr2": -0.1}, "mean_basin_volumes_Å3": {"Cr": 13.9, "Al": 11.5}}, "structure": {"cell": {"a": 3.011, "b": 4.213, "c": 8.394}, "sites": [["Cr", "2a", 0, 0, 0], ["Cr", "4j", 0.5, 0, 0.2414], ["Al", "2c", 0.5, 0.5, 0]], "relaxed_in": "r²SCAN", "starting_structure": "a calculated one from the Alexandria database"}, "ground_state": {"method": "r²SCAN", "program": "our DFT code", "energy_above_hull_meV_per_atom": 0, "magnetic_order": "antiferromagnetic"}, "run_times": {"this_property": ["Our DFT code, r²SCAN single point with Bader charges (8 atoms, 378 k-points, spin-polarised): 34 s on 4 vCPUs (Intel Xeon)."]}}